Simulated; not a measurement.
{"formula": "Pt3Cd2Ga", "space_group": "R-3m", "property": "relaxed structure and formation energy", "method": {"name": "r²SCAN", "program": "our DFT code", "known_error": "On alloys and other crystals with few anions or none in our tests, it missed measured formation enthalpies by 0.05 eV per atom and volumes by 1.5% on average. Its competing phases and elements may have used any of our builds. Put on one zero, their energies agreed within 0.13 meV per atom in nine of ten, but about one magnetic run in fifty ended in another state."}, "notes": ["A learned potential took the relaxation's first steps, and DFT finished it. No distortion of lower symmetry was looked for, except any that an order of spins or orbitals brings, so the crystal may be unstable against one.", "The values with spin–orbit coupling rest on a further run, with no atom moved. All the others leave it out. In our tests on six compounds, our DFT code and VASP differed by 0.01 eV per atom on average in the coupling's effect on the formation energy.", "The hull is built from a list of measured and predicted phases of these elements, in the same method. Most of those were relaxed by a learned potential and then loosely by DFT, which in a few left the potential's cell as it was.", "In our tests the cohesive energies of 22 transition metals missed by 0.4 eV per atom on average, and a compound carries its elements' errors in proportion.", "The states at the Fermi level are averaged over about 0.1 eV.", "The formation energy is relative to fcc Pt, hcp Cd and α-Ga.", "Our list of phases has no other structure of this formula, so none was compared."], "values": {"formation_energy_eV_per_atom": -0.511, "energy_above_hull_meV_per_atom": 0, "cohesive_energy_eV_per_atom": 4.18, "band_gap_eV": 0.0, "states_at_fermi_level_per_eV_per_atom": 0.23, "unenhanced_sommerfeld_coefficient_mJ_per_K2_per_mol_of_atoms": 0.54, "density_g_per_cm3": 14.23, "volume_Å3_per_atom": 17.12, "magnetic_order": "none", "formation_energy_with_spin_orbit_eV_per_atom": -0.477, "band_gap_with_spin_orbit_eV": 0.0, "states_at_fermi_level_with_spin_orbit_per_eV_per_atom": 0.23, "dimensions_of_bonding": 3, "is_polar": false, "nearest_neighbours_Å": {"Pt–Ga": 2.52, "Cd–Cd": 2.87}, "neighbours": {"Pt": "2 Ga at 2.52 Å, 4 Pt at 2.76 Å and 6 Cd (2 at 2.93 and 4 at 3.11 Å) [icosahedron]", "Cd": "4 Cd (1 at 2.87 and 3 at 3.35 Å), 9 Pt (3 at 2.93 and 6 at 3.11 Å) and 3 Ga at 3.23 Å", "Ga": "6 Pt at 2.52 Å and 6 Cd at 3.23 Å [distorted icosahedron]"}, "lowest_mixture_of_other_formulas": [{"formula": "PtCd", "space_group": "P4/mmm", "share_of_atoms": 0.667, "formation_energy_eV_per_atom": -0.403, "structure_is_from": "the Materials Project"}, {"formula": "PtGa", "space_group": "P6_3/mmc", "share_of_atoms": 0.333, "formation_energy_eV_per_atom": -0.708, "structure_is_from": "Alexandria"}], "energy_above_that_mixture_meV_per_atom": -6}, "structure": {"cell": {"a": 5.517, "c": 11.689}, "sites": [["Pt", "9d", 0.5, 0, 0.5], ["Cd", "6c", 0, 0, 0.3773], ["Ga", "3a", 0, 0, 0]], "relaxed_in": "r²SCAN", "before_relaxation": {"source": "a calculated one from the Alexandria database", "space_group": "R-3m", "cell": {"a": 5.562, "c": 11.828}, "sites": [["Pt", "9d", 0.5, 0, 0.5], ["Cd", "6c", 0, 0, 0.3774], ["Ga", "3a", 0, 0, 0]]}}, "notes_on_the_results": {"notes": ["The relaxed crystal is itself among the listed phases, one from Alexandria.", "No lower state came from starting with parallel spins."]}, "run_times": {"relaxation_and_ground_state": ["The learned potential PET-MAD, first guess at the structure, which DFT may not use (6 atoms): 10 s on 4 vCPUs (AMD EPYC).", "Our DFT code, r²SCAN single point, 5 runs (6 atoms): from 5 s (80 k-points, spin-polarised) to 15 s (7×7×7 k-mesh, spin-polarised, light settings) on 4 vCPUs (Intel Xeon), summing to 51 s.", "Our DFT code, r²SCAN relaxation (6 atoms, 500 k-points, 4 steps): 12 s on 4 vCPUs (Intel Xeon Platinum 8375C).", "Our DFT code, r²SCAN single point with band energies (6 atoms, 484 k-points, bands at 247 k-points): 18 s on 4 vCPUs (Intel Xeon 6975P-C).", "Our DFT code, r²SCAN single point with density of states (6 atoms, 6×6×6 k-mesh, 12×12×12 k-mesh for the density of states): 10 s on 4 vCPUs (AMD EPYC 9R45).", "Our DFT code, r²SCAN+SOC single point with density of states (6 atoms, 6×6×6 k-mesh, 12×12×12 k-mesh for the density of states): 41 s on 16 vCPUs (Intel Xeon).", "Together these used 18 vCPU-minutes."]}}